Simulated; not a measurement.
{"formula": "La2NiMnO6", "space_group": "P2_1/c", "property": "magnetic ground state among collinear orders", "method": {"name": "r²SCAN+U (U = 2.4 eV on Ni and 1.7 eV on Mn)", "program": "dft", "known_error": "On oxides and halides with a U in our tests, it told rightly whether a magnet has a net moment or is an antiferromagnet in 158 of 184, missed measured ordered moments by 0.3 μB on average, and gave an order to 10 of 11 that really have none."}, "notes": ["The moments are spins alone, and a site's is that within a sphere whose radius is about 0.4 of its atom's shortest bond.", "In our tests on oxides, the gap in r²SCAN with a U missed measured ones by 0.5 eV on average, and was about as often too wide as too narrow."], "caution": "Some of these results are doubtful; see the notes after them.", "structure": {"cell": {"a": 5.512, "b": 5.472, "c": 9.491, "beta": 125.34}, "sites": [["La", "4e", 0.2546, 0.022, 0.7498], ["Ni", "2a", 0, 0, 0], ["Mn", "2d", 0.5, 0, 0.5], ["O", "4e", 0.1909, 0.0081, 0.2585], ["O", "4e", 0.2713, 0.7185, 0.0361], ["O", "4e", 0.3197, 0.2327, 0.0363]], "relaxed_in": "r²SCAN+U (U = 2.4 eV on Ni and 1.7 eV on Mn)", "starting_structure": "a calculated one from the Materials Project"}, "values": {"magnetic_order": "ferromagnetic", "kind_of_order_is_decided_in_this_method": true, "net_moment_μB_per_formula_unit": 5.0, "magnetisation_T": 0.5, "site_moments_μB": {"Ni": 1.64, "Mn": 2.73}, "list_of_orders": [{"order": "parallel spins", "energy_meV_per_magnetic_atom": 0}, {"order": "spins opposed in 1/6 of the Mn–Ni pairs at 3.88 Å, 2/5 of the Ni–Ni pairs at 5.48 Å and none at 5.51 Å", "energy_meV_per_magnetic_atom": 13.6}, {"order": "spins opposed in 1/3 of the Mn–Ni pairs at 3.88 Å, 3/5 of the Ni–Ni pairs at 5.48 Å and none at 5.51 Å", "energy_meV_per_magnetic_atom": 30}, {"order": "Mn opposed to Ni (spins opposed in all of the Mn–Ni pairs at 3.88 Å, none of the Ni–Ni pairs at 5.48 Å and none at 5.51 Å)", "energy_meV_per_magnetic_atom": 102}]}, "measured": ["The measured magnetic order is ferromagnetic, at 10 K, by SQUID magnetometry, on a single crystal (Iliev et al., arXiv:0905.0202, 2009).", "The measured net moment is about 4.95 μB per formula unit, at 5 K, from the saturation magnetisation, on a polycrystal (Nasir et al., Journal of Magnetism and Magnetic Materials, 2019).", "A real order can be non-collinear, or repeat over a longer distance than any of the few arrangements that are calculated.", "A measured moment includes the orbital part, which a calculation without spin–orbit coupling leaves out.", "Measured on La2NiMnO6 (double perovskite): ordered moment 1.9 μB (ceramic, for Ni, neutron diffraction).", "Measured on La2NiMnO6 (double perovskite): ordered moment 3 μB (ceramic, for Mn, neutron diffraction).", "Measured: saturation moment per atom 0.45 μB (cation-ordered double perovskite, powder, 5 K, magnetometry).", "Measured: saturation moment per atom 0.42 μB (polycrystal, magnetization at 5 K).", "Measured: saturation moment per atom 0.496 μB (double perovskite, ceramic, low temperature).", "Measured: saturation moment per atom 0.425 μB (B-site ordered monoclinic double perovskite, ceramic, 10 K, SQUID-VSM magnetometry)."], "ground_state": {"method": "r²SCAN+U", "program": "dft", "energy_above_hull_meV_per_atom": 0}, "notes_on_the_results": {"notes": ["By their coarse meshes of k-points, the list's energies can be several meV off.", "The pairs that O bridges at over 140° are Mn–O–Ni at 3.88 Å (158 to 161°).", "This is the lowest state found from 19 collinear starts. The list's distances and energies, per Ni or Mn atom, are from rougher runs with fewer k-points, on the structure relaxed from parallel spins. With the two compared states relaxed and with the full k-points, the best other state of short period (spins opposed in 1/3 of the Mn–Ni pairs at 3.88 Å, 4/5 of Ni–Ni at 5.48 Å and none at 5.51 Å) lies 30 meV per Ni or Mn atom higher. An order that turns over less often, as with two layers up and two down, lies closer to parallel spins, at +12.7 meV per Ni or Mn atom with the full k-points, but isn't counted as the best other state. The list leaves out further states, from +30 up."]}}